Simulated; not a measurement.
{"formula": "Nb4NiSi", "space_group": "P4/mcc", "property": "electron–phonon coupling and superconductivity", "method": {"name": "Harmonic phonons and their coupling to the electrons by linear response in r²SCAN, without spin–orbit coupling, and then the isotropic Eliashberg equations, with an assumed μ* of 0.13, the conventional value (arXiv:cond-mat/9604124), which we take at the phonons' root mean square energy", "program": "dft", "known_error": "In our tests on 39 superconductors it gave 0.3 to 5.5 times the measured transition temperature, and typically 1.3 times, on 20 its λ was typically 1.5 times the value inferred from experiment, and a few metals that hardly superconduct, or don't, got transitions of up to 12 K."}, "notes": ["The mesh of phonons stands for a supercell 12 Å wide. The electrons' smearing of 0.4 eV, with which the phonons were calculated, can hide a weak charge-density wave. For the sums over the Fermi surface, the phonons and their coupling were interpolated onto a much denser mesh.", "Spin fluctuations are left out, and if they are strong here they would lower the transition, or remove it.", "Our own script gets the gap at 0 K, which is Δ and not 2Δ, from the isotropic transition by Mitrović's fit, the coherence length from that gap, and the penetration depth from λ and the plasma energy, as means over directions for a crystal without defects.", "The remaining notes are on the crystal's structure and ground state.", "A real form can lie above another if it is made at high pressure or temperature. DFT can also misrank two forms, as r²SCAN puts rutile above anatase, and hcp Co above bcc."], "caution": "Some of these results are doubtful; see the notes after them.", "values": {"electron_phonon_coupling_lambda": 0.63, "lambda_by_the_element_that_moves": {"Nb": 0.53, "Ni": 0.07, "Si": 0.03}, "three_lowest_branches_share_of_lambda_percent": 17, "most_strongly_coupled_share_of_the_zone_that_gives_half_of_lambda_percent": 46, "superconducting_temperature_K": 3.9, "superconducting_temperature_at_other_mu_star_K": {"0.10": 5.5, "0.16": 2.6}, "superconducting_temperature_anisotropic_K": 4.3, "superconducting_temperature_by_mcmillans_formula_K": 4.2, "superconducting_temperature_by_allen_and_dynes_formula_K": 4.3, "superconducting_gap_meV": 0.6, "gap_spread_percent": 34, "london_penetration_depth_nm": 91, "coherence_length_nm": 48, "sommerfeld_coefficient_with_phonon_enhancement_mJ_per_K2_per_mol_of_formula_units": 21, "states_of_both_spins_at_fermi_level_per_eV_per_atom": 0.93, "plasma_energy_eV": 2.8, "root_mean_square_fermi_speed_1e6_m_per_s": 0.22, "coupling_weighted_logarithmic_mean_phonon_energy_meV": 18, "coupling_weighted_root_mean_square_phonon_energy_meV": 21, "lambda_times_mean_square_phonon_energy_meV2": 280, "phonon_energy_below_which_half_of_lambda_lies_meV": 18, "highest_phonon_energy_meV": 55}, "structure": {"cell": {"a": 6.219, "c": 4.947}, "sites": [["Nb", "8m", 0.1551, 0.3364, 0], ["Ni", "2a", 0, 0, 0.25], ["Si", "2c", 0.5, 0.5, 0.25]], "relaxed_in": "r²SCAN", "starting_structure": "a calculated one from the Materials Project"}, "measured": ["The measured electron–phonon coupling is about 0.6, from the heat capacity (Ryu et al., Physical Review B, 2011).", "The measured superconducting critical temperature is 7.7 K (Ryu et al., Physical Review B, 2011).", "The coupling isn't measured directly. It is fitted to a tunnelling spectrum, or worked out from the critical temperature with an assumed Coulomb repulsion."], "ground_state": {"method": "r²SCAN", "program": "dft", "energy_above_hull_meV_per_atom": 50, "magnetic_order": "none"}, "notes_on_the_results": {"notes": ["The density of states is averaged over much less than 0.1 eV, and a mean over that range differs from it.", "The anisotropic transition temperature is from equations that let the gap vary over the Fermi surface, and follow the density of states away from the Fermi level. At a quarter of that temperature, the middle 90% of the states at the Fermi level have gaps of 0.54 to 0.76 meV, a spread of 34% of their mean.", "With an eighth of the points on the mesh for the Fermi surface, λ comes out within 1%, and the transition within 0.1 K. The full mesh's density of states is within 3% of the converged one. The phonons' own mesh wasn't refined. At q = (0.5, 0, 0) and q = (0.5, 0, 0.5) in the reciprocal axes of the cell that is given, where a distortion would double the primitive cell, the phonons are merely interpolated, so an instability there could be missed.", "The remaining notes are on the crystal's structure and ground state.", "The crystal lies 50 meV per atom above another structure of this formula, one from our own calculations in space group P4/nbm."]}, "run_times": {"this_property": ["r²SCAN single point, 2 runs (12 atoms): 7 s (48 k-points) and 18 s (448 k-points) on 4 vCPUs (AMD EPYC).", "r²SCAN relaxation (12 atoms, 180 k-points, 3 steps): 11 s on 16 vCPUs (AMD EPYC).", "r²SCAN DFPT electron–phonon coupling with its ground state, Boltzmann resistivity and Eliashberg equations (12 atoms, 216 k-points, 8-point q-mesh, 4,096-point fine k- and q-mesh): 34 min on 60 vCPUs (Intel Xeon).", "Together these used 35 vCPU-hours."]}}